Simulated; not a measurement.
{"formula": "C9H9CuNO2S", "space_group": "P-1", "property": "refractive index and optical absorption", "method": {"name": "r²SCAN+rVV10 by independent particles, moved to HSE06's gap, without excitons, local fields, phonons or spin–orbit coupling", "program": "dft", "known_error": "We have no test on magnets, and in our tests on 54 other crystals with direct gaps over 1.2 eV, it missed the refractive index measured below the gap by 3% on average."}, "notes": ["In a magnet one shift for all transitions is crude, and those within an ion's own shell, which colour many such crystals, are missing. Local fields, which are strong in a molecule or a molecular ion, would lower the index most along its bonds, and can halve the birefringence, though they hardly changed a carbonate's.", "The onsets share the error of HSE06's gap. In our tests on nine magnetic oxides of copper, HSE06's gap was always wider than the measured one, by 1.4 eV on average.", "The remaining notes are on the crystal's structure and ground state.", "Without a U, the gap in r²SCAN+rVV10 of a compound with moments on an open d shell can be several times too narrow.", "r²SCAN+rVV10 can choose the wrong magnetic order, or give one to a crystal that really has none."], "values": {"refractive_index_at_long_wavelengths": 1.98, "electronic_permittivity": 3.93, "refractive_index_at_589_nm": 2.14, "refractive_index_at_589_nm_by_polarisation": {"at 56° from a": 1.64, "at 28° from c": 2.11, "at 37° from a": 2.57}, "birefringence_at_long_wavelengths": 0.673, "birefringence_at_589_nm": 0.928, "abbe_number": null, "onset_of_direct_absorption_at_1_per_μm_eV": 2.71, "onset_above_band_gap_eV": 0.07, "onset_of_direct_absorption_at_10_per_μm_eV": 2.71, "direct_absorption_at_589_nm_per_μm": 0, "efficiency_of_an_ideal_solar_cell_0.5_μm_thick_by_direct_absorption_percent": 7.9}, "structure": {"cell": {"a": 5.661, "b": 8.197, "c": 10.505, "alpha": 85.17, "beta": 75.03, "gamma": 70.07}, "sites": [["N", "2i", 0.0661, 0.0164, 0.2639], ["H", "2i", 0.0066, 0.317, 0.1956], ["H", "2i", 0.1094, 0.3811, 0.3243], ["H", "2i", 0.1387, 0.0147, 0.5529], ["H", "2i", 0.2762, 0.4066, 0.914], ["H", "2i", 0.3388, 0.6622, 0.497], ["H", "2i", 0.3983, 0.1598, 0.4798], ["H", "2i", 0.3974, 0.5449, 0.2749], ["H", "2i", 0.4294, 0.3589, 0.1118], ["H", "2i", 0.4368, 0.7936, 0.7735], ["Cu", "2i", 0.261, 0.9566, 0.0848], ["C", "2i", 0.0811, 0.057, 0.655], ["C", "2i", 0.1483, 0.2531, 0.808], ["C", "2i", 0.1512, 0.2781, 0.2537], ["C", "2i", 0.1914, 0.179, 0.6832], ["C", "2i", 0.3035, 0.3514, 0.8188], ["C", "2i", 0.3732, 0.2154, 0.5745], ["C", "2i", 0.4213, 0.2387, 0.1656], ["C", "2i", 0.4848, 0.381, 0.7115], ["C", "2i", 0.4805, 0.6856, 0.4127], ["O", "2i", 0.1222, 0.1325, 0.3339], ["O", "2i", 0.4747, 0.1034, 0.0793], ["S", "2i", 0.0836, 0.7645, 0.0527]], "relaxed_in": "r²SCAN+rVV10", "starting_structure": "a measured one from the Crystallography Open Database"}, "ground_state": {"method": "r²SCAN+rVV10", "program": "dft", "energy_above_hull_meV_per_atom": 309, "magnetic_order": "antiferromagnetic"}, "notes_on_the_results": {"notes": ["Every transition is moved up by 1.29 eV, which makes the least direct gap 2.71 eV, as in HSE06. The band gap in HSE06 is 2.64 eV, and without phonons nothing is absorbed between the two.", "The transition across r²SCAN+rVV10's least direct gap is weak: its Kane energy 2|p|²/m is 0.19 eV, as a mean over polarisations. That is summed over the 2 transitions within about 0.03 eV of the lowest. The first transition at that point whose mean Kane energy is 1 eV or more lies 1.64 eV higher. But absorption is strong just above that gap, so the transition across the least direct gap doesn't describe the edge.", "The polarisations' onsets lie close together: their spread, from where one reaches 1 per μm to where all do, is 0.04 eV.", "Up to 10 eV, the mean ε₂, smoothed by 0.1 eV, has peaks of 3.1 at 2.8 eV, 1.5 at 3.5 eV, 5.9 at 4.8 eV and 2.4 at 5.8 eV.", "The mean index rises by 0.2870 from 656 to 486 nm, for an Abbe number of 4.0, which doesn't count, since the crystal absorbs at or near those wavelengths.", "Sunlight (AM1.5G) offers 4.6 mA/cm² above the band gap of 2.64 eV, of which a film 500 nm thick on a mirror, with no reflection at its front, absorbs 3.7 by direct transitions. With only the radiative loss of a perfect absorber with that gap, a film's efficiency would be 7.9%."]}, "run_times": {"this_property": ["HSE06 single point with band energies (92 atoms, 8 k-points, bands at 5 k-points, spin-polarised): 89 s on 32 vCPUs (Intel Xeon).", "r²SCAN+rVV10 single point with independent-particle optics (92 atoms, 48 k-points, 24-point k-mesh for the optics, 391 bands, k·p interpolation between the k-points, spin-polarised): 3.9 min on 16 vCPUs (AMD EPYC).", "r²SCAN+rVV10 single point with independent-particle optics (92 atoms, 48 k-points, 1 k-point for the optics, 109 empty bands, spin-polarised): 7.2 min on 16 vCPUs (Intel Xeon).", "Together these used 3.8 vCPU-hours."]}}